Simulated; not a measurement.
{"formula": "Ba2MgSi2O7", "space_group": "P-42_1m", "property": "band gap under pressure", "method": {"name": "r²SCAN, from cells of slightly less and more volume with the shape and atoms relaxed, at 0 K", "program": "dft", "known_error": "In our tests of r²SCAN on nine mostly stiff crystals without moments, the gap's dE/d ln V was on average 1.0 eV from the measured one and its dE/dP 7 meV per GPa, though a soft crystal's error per GPa can be many times that."}, "notes": ["The remaining notes are on the crystal's structure and ground state.", "The gap in r²SCAN is typically 20 to 30% too narrow, by our tests."], "caution": "Some of these results are doubtful; see the notes after them.", "structure": {"cell": {"a": 8.214, "c": 5.424}, "sites": [["Ba", "4e", 0.1648, 0.6648, 0.4899], ["Mg", "2a", 0, 0, 0], ["Si", "4e", 0.3629, 0.8629, 0.0448], ["O", "2c", 0, 0.5, 0.8616], ["O", "4e", 0.3593, 0.8593, 0.7487], ["O", "8f", 0.0778, 0.1944, 0.8226]], "relaxed_in": "r²SCAN", "starting_structure": "a calculated one from the Materials Project"}, "values": {"gap_slope_with_pressure_meV_per_GPa": 70.8, "gap_slope_with_log_volume_eV": -6.4, "least_direct_gap_slope_with_log_volume_eV": null, "hydrostatic_bulk_modulus_GPa": 90.3}, "measured": ["Measured on Ba2MgSi2O7 (C2/c): bulk modulus 85 GPa (high-pressure synchrotron X-ray diffraction)."], "ground_state": {"method": "r²SCAN", "program": "dft", "energy_above_hull_meV_per_atom": 0, "band_gap_eV": 5.2, "magnetic_order": "none"}, "notes_on_the_results": {"notes": ["With 2% less and more volume (steps of 0.02 in ln V), and the shape and atoms relaxed, the pressure changes by +1.88 and −1.73 GPa, which is a bulk modulus of 90.3 GPa. Each 1% of volume changes a by 0.32% and c by 0.36%.", "The r²SCAN gap changes by +127 meV when squeezed and by −129 meV when stretched, so dE/d ln V is −6.40 eV and dE/dP is 70.8 meV per GPa.", "The least direct gap changes by +90 meV when squeezed and by −106 meV when stretched. Those make no single slope. The squeezed side alone gives a dE/d ln V of −4.49 eV and the stretched side −5.28, and neither counts as a result."]}, "run_times": {"this_property": ["r²SCAN relaxation in a fixed cell, 5 runs (24 atoms, 175 k-points): from 14 s (2 steps) to 35 s (5 steps) on 16 vCPUs (AMD EPYC), summing to 2.2 min.", "r²SCAN single point with band energies, 2 runs (24 atoms, 24 k-points, bands at 20 k-points): 20 to 21 s each on 4 vCPUs (AMD EPYC).", "r²SCAN single point with band energies (24 atoms, 24 k-points, bands at 32 k-points): 12 s on 16 vCPUs (AMD EPYC).", "Together these used 41 vCPU-minutes."]}}